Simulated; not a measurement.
{"formula": "Tl2FeF5", "space_group": "P4/mmm", "property": "effective masses", "method": {"name": "r²SCAN+U without spin–orbit coupling or phonons, as the bare bands' conductivity masses, averaged over each edge's carriers at 300 K", "program": "The DFT code and BoltzTraP2 26.3.1"}, "notes": ["A carrier's mass is the harmonic mean over directions.", "The distance to the next band is the least at one k-point, among the states within 0.1 eV of the edge.", "Spin–orbit coupling on its heavy atoms can change the masses markedly.", "The moments are held in their order, which a real crystal may have lost at 300 K. Another order, even of nearly the same energy, can halve or double a heavy mass.", "Values are capped at 50 mₑ. A heavier mass is only rough, and the interpolation's noise can make it far too light.", "These masses can depend strongly on the U, and with the same U two codes differed by a quarter in one of our tests. Real carriers in such a crystal may hop as small polarons, which are left out.", "The remaining notes are on the crystal's structure and ground state.", "In our tests on five chlorides and bromides, the gap in r²SCAN with a U was up to 1.5 eV too narrow. We have tested no fluoride, whose gap may be several eV too narrow.", "r²SCAN+U can choose the wrong magnetic order, or give one to a crystal that really has none."], "caution": "Some of these results are doubtful; see the notes after them.", "values": {"electron_mass_mₑ": "over 50", "electron_masses_by_direction_mₑ": {"in the ab plane": "over 50", "along c": "over 50"}, "electron_density_of_states_mass_mₑ": 49, "effective_density_of_conduction_states_at_300_K_per_cm3": 8.6e+21, "distance_to_the_next_conduction_band_of_its_spin_eV": 0.0, "hole_mass_mₑ": 1.1, "hole_masses_by_direction_mₑ": {"in the ab plane": 2.2, "along c": 0.52}, "hole_density_of_states_mass_mₑ": 1.4, "effective_density_of_valence_states_at_300_K_per_cm3": 4e+19, "distance_to_the_next_valence_band_of_its_spin_eV": 0.22}, "structure": {"cell": {"a": 6.21, "c": 3.944}, "sites": [["Tl", "2e", 0, 0.5, 0.5], ["Fe", "1a", 0, 0, 0], ["F", "1b", 0, 0, 0.5], ["F", "4j", 0.2184, 0.2184, 0]], "relaxed_in": "r²SCAN+U (U = 2.5 eV on Fe)", "starting_structure": "a calculated one from the Alexandria database"}, "ground_state": {"method": "r²SCAN+U", "program": "dft", "energy_above_hull_meV_per_atom": 17, "magnetic_order": "antiferromagnetic"}, "notes_on_the_results": {"notes": ["Electrons: 610 mₑ in the ab plane and 110 along c, with a harmonic mean of 240. Their density-of-states mass, with all bands and valleys, is 48.9 mₑ. At the edge's own wavevector, the next band of its spin lies 0.01 eV higher. Among the states within 0.1 eV of the edge, that vertical distance falls to zero.", "The magnetic cell is twice as large as the crystal's primitive cell. That folds the bands, so the next band can be the same one, brought from another wavevector.", "The remaining notes are on the crystal's structure and ground state.", "Another structure of this formula, one built by analogy with a form of Li₂FeF₅, in space group C2/c, lies 14 meV per atom below the crystal."], "on_the_method": {"known_error": "We have no test on magnets or on bands as narrow as its electrons', whose masses depend strongly on the functional and the U, and whose real carriers often hop as small polarons."}}, "run_times": {"this_property": ["r²SCAN+U single point with band energies, 5 runs (16 atoms, 5×5×5 k-mesh, spin-polarised): from 8 s (bands at 27 k-points) to 45 s (bands at 320 k-points) on 16 vCPUs, summing to 2.0 min.", "BoltzTraP2, band interpolation and Boltzmann transport (16 atoms, 14 bands, 244 irreducible k-points): 6 s on 4 vCPUs (AMD EPYC).", "Together these used 33 vCPU-minutes."]}}